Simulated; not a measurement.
{"formula": "Fe5Ni4", "space_group": "I4/mmm", "property": "plasma frequency and Fermi velocity", "method": {"name": "r²SCAN", "program": "The DFT code and BoltzTraP2 26.3.1", "known_error": "In our tests on 28 metals, its plasma frequencies missed the measured ones by 13% in the median and were mostly too high, most of all in the magnets Fe and FeSn, at 1.7 and 2.6 times the measured."}, "notes": ["BoltzTraP2 interpolated the bands from 210 irreducible k-points. The sums over the Fermi surface are at 300 K, without spin–orbit coupling. The plasma frequency is Drude's, unscreened. All electrons are taken to have one mean free path λ, which isn't calculated. Correlations that make electrons heavier are left out.", "These are the figures of the magnetic order that is given, and can change much with that order.", "The remaining notes are on the crystal's structure and ground state.", "r²SCAN puts the magnetic metals Cr, Fe and Co too low in energy beside many of their compounds, so one that has been made can seem unstable, most of all where that element is among its competing phases.", "r²SCAN can give a metal moments that are too large, or that the real one lacks, and can choose the wrong order."], "values": {"plasma_frequency_eV": 6.39, "rms_fermi_velocity_1e5_m_per_s": 4.86, "resistivity_times_mean_free_path_1e-16_ohm_m2": 8.49, "lowest_plasma_frequency_eV": 6.31, "highest_plasma_frequency_eV": 6.54, "resistivity_times_mean_free_path_along_best_axis_1e-16_ohm_m2": 5.9, "resistivity_times_mean_free_path_along_worst_axis_1e-16_ohm_m2": 10.9, "spin_polarisation_of_current_percent": 71}, "structure": {"cell": {"a": 7.707, "c": 3.428}, "sites": [["Fe", "2a", 0, 0, 0], ["Fe", "8h", 0.3308, 0.3308, 0], ["Ni", "8i", 0.3374, 0, 0]], "relaxed_in": "r²SCAN", "starting_structure": "a calculated one from the Alexandria database"}, "ground_state": {"method": "r²SCAN", "program": "dft", "energy_above_hull_meV_per_atom": 68, "magnetic_order": "ferromagnetic"}, "notes_on_the_results": {"notes": ["The plasma frequency is 6.31 eV in the ab plane and 6.54 along c, with a root mean square of 6.39.", "The resistivity times λ is 10.9 × 10⁻¹⁶ Ω m² in the ab plane and 5.90 along c, with a harmonic mean of 8.49.", "The mean plasma frequency is 5.91 eV for the majority spin and 2.42 eV for the minority spin, which add in squares. In these sums the two spins have 0.12 and 0.63 states per eV and atom, with root-mean-square velocities of 11.2 and 2.01 × 10⁵ m/s. With one relaxation time, the current's spin polarisation is 71%, in favour of the majority spin.", "The remaining notes are on the crystal's structure and ground state.", "Another structure of this formula, one from Alexandria in space group I4/mmm too but with its atoms arranged differently, lies 25 meV per atom below the crystal."]}, "run_times": {"this_property": ["r²SCAN single point with band energies, 3 runs (9 atoms, 1,029 k-points, spin-polarised): from 16 s (bands at 110 k-points) to 24 s (bands at 320 k-points) on 16 vCPUs (AMD EPYC), summing to 61 s.", "BoltzTraP2, band interpolation and Boltzmann transport, 2 runs (9 atoms): 42 s (13 bands, 110 irreducible k-points) and 48 s (14 bands, 210 irreducible k-points) on 4 vCPUs (AMD EPYC).", "Together these used 22 vCPU-minutes."]}}